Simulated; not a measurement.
{"formula": "TiCu6Zn5", "space_group": "Cmmm", "property": "Bader charges", "method": {"name": "r²SCAN, with Bader's analysis of the density", "program": "our DFT code", "known_error": "In our tests on over 100 crystals, our DFT code's and VASP's mean charges of an element differed by 0.01 e in the median, and by about 0.3 e at most, in perchlorates, where our DFT code's match a calculation with all the electrons."}, "notes": ["Sites are numbered by element in the order of the structure's list, and are given only where an element's atoms differ by 0.05 e or more.", "A Bader charge is not an oxidation state: in a salt it's usually smaller, and in an alloy it also counts how the atoms share the space.", "Our own script averages the atoms' charges, and gives any maximum of the density on a bond between two like atoms of a non-metal or metalloid to those atoms.", "Electrons between the atoms, as in an electride, count as an atom's unless the density has a maximum there."], "values": {"mean_charges_e": {"Ti": 1.35, "Cu": -0.33, "Zn": 0.12}, "charges_of_unlike_sites_e": {"Cu1": -0.42, "Cu2": -0.28, "Zn1": -0.01, "Zn2": 0.11, "Zn3": 0.2}, "mean_basin_volumes_Å3": {"Ti": 10.1, "Cu": 13.3, "Zn": 12.5}}, "structure": {"cell": {"a": 4.204, "b": 12.516, "c": 5.802}, "sites": [["Ti", "2a", 0, 0, 0], ["Cu", "4l", 0, 0.5, 0.2518], ["Cu", "8n", 0, 0.1709, 0.2548], ["Zn", "2d", 0, 0, 0.5], ["Zn", "4i", 0, 0.3357, 0], ["Zn", "4j", 0, 0.3382, 0.5]], "relaxed_in": "r²SCAN", "starting_structure": "a calculated one from the Alexandria database"}, "ground_state": {"method": "r²SCAN", "program": "our DFT code", "energy_above_hull_meV_per_atom": 42, "magnetic_order": "none"}, "notes_on_the_results": {"notes": ["The remaining notes are on the crystal's structure and ground state.", "The crystal's relaxation began in space group P2/m with 12 atoms in the primitive cell, and ended within 0.03 Å of the higher symmetry of space group Cmmm."]}, "run_times": {"this_property": ["Our DFT code, r²SCAN single point with Bader charges (12 atoms, 576 k-points): 26 s on 16 vCPUs (AMD EPYC)."]}}